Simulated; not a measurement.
{"formula": "La2FeGeO6", "space_group": "P-1", "property": "dielectric response", "method": {"name": "r²SCAN+U (U = 2.5 eV on Fe) finite displacements for the vibrations and the Born charges, by forces and Berry phases, and HSE06 perturbation theory for the electronic permittivity, at 0 K, in its magnetic order", "program": "dft", "known_error": "In our tests of this method on magnetic insulators in which HSE06 gave a value, most of them with a U, the electronic permittivity was typically 5% from the measured one (12 crystals, whose mean errors reached 10%), and the static one typically 7% (15, many measured at room temperature, whose mean errors reached 21%)."}, "notes": ["Perturbation theory here doesn't take r²SCAN with spin, so the electronic permittivity is HSE06's, on the same structure.", "The indices and the reflectance, at normal incidence, hold well below the gap and above the vibrations, and the polarisability is by Clausius and Mossotti's relation. A single permittivity is a mean over directions, and the single index and the reflectance follow from the mean electronic permittivity. The principal indices are listed lowest first, and the birefringence is their spread.", "Tensors have x along a and y in the plane of a and b, and a Born tensor is that of the atom at its site's listed position, with a row for each direction of the field. An element's sites are numbered in the structure's order.", "The listed frequencies are harmonic, at Γ and transverse, with each degenerate set given once. Stability away from Γ wasn't calculated.", "The remaining notes are on the crystal's structure and ground state.", "In our tests on oxides, the gap in r²SCAN with a U missed measured ones by 0.5 eV on average, and was about as often too wide as too narrow.", "r²SCAN+U can choose the wrong magnetic order, or give one to a crystal that really has none.", "With a U, an order of the d orbitals can distort a crystal far more than it really does."], "caution": "The crystal's structure or ground state is in some doubt; see the notes after the results.", "structure": {"cell": {"a": 5.465, "b": 5.482, "c": 5.528, "alpha": 61.04, "beta": 61.32, "gamma": 62.14}, "sites": [["La", "2i", 0.2471, 0.254, 0.2508], ["Fe", "1a", 0, 0, 0], ["Ge", "1h", 0.5, 0.5, 0.5], ["O", "2i", 0.1965, 0.3205, 0.7311], ["O", "2i", 0.2572, 0.8053, 0.6619], ["O", "2i", 0.3405, 0.7145, 0.1913]], "relaxed_in": "r²SCAN+U (U = 2.5 eV on Fe)", "starting_structure": "a calculated one from the Alexandria database"}, "values": {"static_permittivity": 26.3, "electronic_permittivity": 4.46, "ionic_permittivity": 21.9, "refractive_index": 2.11, "principal_refractive_indices": [2.088, 2.112, 2.138], "birefringence": 0.051, "reflectance_below_the_gap": 0.128, "electronic_polarisability_Å3_per_formula_unit": 15.5, "static_permittivity_tensor": [[32.1, 5.9, 3.2], [5.9, 24.1, 2.0], [3.2, 2.0, 22.8]], "electronic_permittivity_tensor": [[4.42, -0.01, -0.08], [-0.01, 4.46, -0.05], [-0.08, -0.05, 4.51]], "born_charges_e": [{"site": "La", "mean": 4.3, "tensor": [[4.17, -0.07, -0.2], [-0.06, 4.31, -0.16], [-0.24, -0.08, 4.42]]}, {"site": "Fe", "mean": 2.27, "tensor": [[2.12, 0.02, -0.24], [0.05, 2.33, -0.29], [-0.3, -0.22, 2.36]]}, {"site": "Ge", "mean": 4.1, "tensor": [[4.11, 0.03, -0.14], [-0.03, 4.07, 0.21], [0.08, -0.16, 4.12]]}, {"site": "O1", "mean": -2.51, "tensor": [[-2.62, -0.04, 0.36], [-0.04, -2.46, 0.08], [0.31, 0.09, -2.44]]}, {"site": "O2", "mean": -2.49, "tensor": [[-2.2, -0.01, 0.06], [0.03, -2.83, 0.02], [0.06, 0.04, -2.45]]}, {"site": "O3", "mean": -2.48, "tensor": [[-2.46, 0.09, -0.02], [0.06, -2.21, 0.09], [-0.02, 0.14, -2.77]]}], "infrared_active_frequencies_cm-1": [124, 161, 163, 220, 241, 256, 270, 286, 340, 363, 369, 415, 559, 589, 614], "permittivity_that_each_adds": [8.19, 2.64, 2.5, 1.32, 0.58, 0.83, 0.54, 0.57, 0.73, 1.71, 1.71, 0.15, 0.19, 0.11, 0.1], "other_optical_frequencies_cm-1": [49, 88, 117, 163, 174, 293, 379, 426, 442, 449, 460, 701], "highest_polar_longitudinal_frequency_cm-1": 688}, "ground_state": {"method": "r²SCAN+U", "program": "dft", "energy_above_hull_meV_per_atom": 8, "magnetic_order": "antiferromagnetic"}, "notes_on_the_results": {"notes": ["Of the 21.9 that the ions add to the mean permittivity, 8.19 comes from the vibration at 124 cm⁻¹ (kinetic energy 42% La, 40% O and 12% Ge), 2.64 from that at 161 cm⁻¹ (39% La, 30% O, 15% Ge and 15% Fe) and 2.50 from that at 163 cm⁻¹ (41% La, 28% O, 18% Ge and 14% Fe). The polar vibrations' mean frequency, weighted by what each adds and taken over inverse squares, is 162 cm⁻¹.", "The lowest optical vibration's kinetic energy is 80% O and 20% La, and the highest one's 100% O.", "The structure's symmetry forbids piezoelectricity.", "For comparison, the crystal was relaxed again and calculated wholly in PBEsol, with a U of 3.5 eV on Fe. Its volume there is 1.3% smaller. Its gap on the k-mesh is then 2.56 eV. That gives a mean electronic permittivity of 5.28 and a static one of 27.7, with the lowest vibration at 54 cm⁻¹. That relaxation, and any run in PBEsol with phonons or Berry phases, count in this record's times, but not in its values.", "The remaining notes are on the crystal's structure and ground state.", "The crystal's relaxation began in space group R-3 with 10 atoms in the primitive cell, and didn't keep that symmetry.", "The lowest calculated mixture of competing phases rests on the fitted energy of Fe, with which that metal's compounds are usually off by 0.1 eV for each of its atoms, and seldom by over 0.3. Alloys and other metal-rich compounds of Fe are left out in r²SCAN+U, and one of them might lower the mixture."]}, "run_times": {"this_property": ["r²SCAN+U finite-difference Γ-point phonons with their ground state (20 atoms, 64 k-points, spin-polarised): 1.9 h on 16 vCPUs (Intel Xeon).", "r²SCAN+U single point with Berry-phase polarisation, 31 runs (20 atoms, 120 k-points, spin-polarised): 28 s to 3.3 min each on 16 vCPUs, summing to 45 min.", "HSE06 single point (20 atoms, 24 k-points, spin-polarised): 4.7 min on 16 vCPUs (AMD EPYC).", "HSE06 DFPT permittivity and Born charges with their ground state (20 atoms, 24 k-points, further k-points of its own for the field's response, spin-polarised): 5.3 min on 32 vCPUs (Intel Xeon).", "PBEsol+U single point, 4 runs (20 atoms, spin-polarised): from 19 s (24 k-points, light settings) to 50 s (36 k-points) on 4 vCPUs (Intel Xeon), summing to 1.9 min.", "PBEsol+U single point (20 atoms, 168 k-points, spin-polarised): 54 s on 16 vCPUs (Intel Xeon).", "PBEsol+U search for the lowest filling of the orbitals, 2 runs (20 atoms, 12 k-points, spin-polarised, light settings): 24 to 28 s each on 4 vCPUs (Intel Xeon).", "PBEsol+U relaxation (20 atoms, 36 k-points, spin-polarised, 8 steps): 21 s on 16 vCPUs (AMD EPYC).", "PBEsol+U single point with band energies, 2 runs (20 atoms, 168 k-points, spin-polarised): 27 s (bands at 39 k-points) and 84 s (bands at 155 k-points) on 16 vCPUs.", "PBEsol+U DFPT Γ-point phonons, permittivity and Born charges with their ground state (20 atoms, 64 k-points, 64-point k-mesh for the field's response in a reduced basis, spin-polarised): 61 min on 16 vCPUs (Intel Xeon).", "Together these used 63 vCPU-hours."]}}